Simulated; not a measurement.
{"material": "amorphous HfSiO₄", "defect": "Gd in place of Hf", "method": "These results are calculated by density functional theory, in the hybrid HSE06 unless a key names another functional. The film is modelled by 6 periodic cells, with no surface, which were chosen from 8 for a low energy, a wide gap and few dangling bonds. First the learned potential PET-MAD-S 1.6 quenched them from the melt at about 70 K/ps, with springs to keep hot anions from pairing. r²SCAN then aged each by keeping whichever of over 100 local disturbances lowered it, and r²SCAN+rVV10 relaxed it to zero stress. Plain r²SCAN then relaxed its atoms once more. Each site is a random Hf atom of a cell. The film only relaxes about the defect, and isn't melted or annealed with it, so an impurity that was there during growth may be bonded otherwise. Our plane-wave PAW DFT code relaxed each charge at fixed volume and spin, first in r²SCAN (500 eV) from distorted starts and from the neighbouring charges' structures, and then in HSE06 (450 eV) from the best of those, at Γ. Spin–orbit coupling and zero-point motion are left out. Charged cells have Kumagai and Oba's correction, and vertical levels that of Gake et al., both in our own code, with the film's dielectric constants from perturbation theory in r²SCAN, at Γ in one to three of its cells.", "known_error": "In our tests, mostly on vacancies, H and main-group guests in oxides and nitrides, a site's thermodynamic level in HSE06 moved by 0.05 eV in VASP at the same structures (root mean square), by 0.2 in a cell four times as large, and by 0.2 with 60% more starts, which moved a mean of six sites by 0.1. Most hardly moved, and a few by 1 eV or more. Those starts moved HSE06's vertical levels by 0.4 eV, and formation energies in both HSE06 and r²SCAN by 0.2, apart from two sites in Si₃N₄. Where we compared them, HSE06's gaps of such cells lay from about 1.5 eV under measured ones (SiO₂ and AlN) to about 1 over (Nb₂O₅), so whether a level near an edge is in a real film's gap isn't settled.", "check_against_measurements": "In HSE06, eleven vertical levels in amorphous oxides were 0.9 eV from measured absorption, photoemission and detrapping energies (root mean square), which misses our bar of 0.6, though an absorption also has the attraction that these leave out. The error in a change was 1.2 eV, against 2.1 for predicting none. HSE06's thermodynamic levels in two silicate glasses failed against redox potentials in melts: under 80% of pairs were in order, and changes were worse than predicting none. A melt compensates each charge and these cells don't, and the errors follow the defect's charge, by about 1 eV for each unit.", "warnings": ["Where a relaxed state has an unpaired hole on the film's anions, its spin was only tried parallel to the 4f shell's."], "definitions": "A level is the Fermi level at which two relaxed charges are equal in energy, whatever barrier lies between them. A vertical level keeps the atoms of its first charge, and has no attraction between electron and hole. Each method's edges are its own highest filled and lowest empty levels of the same cell with nothing added. They can be tail states, and they and the film's own traps can lie on the miscoordinated atoms that a fast quench leaves. U is the level at which a charge gains an electron less that at which it loses one. It is given only at sites where every carrier is on or beside the defect, and the spin on the Gd changes in both steps with no bond between anions made or broken, so its mean needn't be the difference of the mean levels. A carrier counts as spread if under about half of it lies in a sphere of 15 atoms' volume. So small a cell can't hold a shallow, hydrogen-like state. A state with no unpaired electron is spin-restricted. Each method has its own state of each charge, which is the lowest that it found, except that one with a spread carrier has to be 0.7 eV lower to count, and one with a carrier trapped elsewhere 0.5 eV. Charges that weren't tried can be lower, as the film itself can trap further carriers. A bond is any contact within 0.45 Å of the covalent radii's sum that no third atom bridges at over 80°. Formation energies have the Fermi level at the method's own valence edge, and exchange atoms with hcp Gd and hcp Hf. They leave out what the glass itself gained, where undoing the defect shows a gain. If the Gd held all the change, its formal valence would be the charge plus 4. An atom's spin or share is that in its Voronoi cell.", "charges_tried": ["0", "−1"], "site": "6 of 6", "place_angstrom": [0.2, 5.58, 2.58], "bonds_of_the_Hf_that_was_there_in_r2scan": "O at 1.96, O at 2.02, O at 2.03, O at 2.16, O at 2.21, O at 2.21 Å", "the_host_cells_atoms_by_number_of_bonds_in_r2scan": {"Hf": {"5": 3, "6": 12, "7": 3}, "O": {"2": 36, "3": 36}, "Si": {"4": 18}}, "structure_before_relaxing_made_from_the_r2scan_host": {"lattice_angstrom": [[11.503, -0.005, 0.246], [-0.005, 11.708, -0.087], [0.246, -0.087, 11.244]], "positions_angstrom": {"Hf1": [4.73, 9.12, 5.4], "Hf2": [11.22, 11.03, 1.56], "Hf3": [3.26, 10.63, 8.06], "Hf4": [6.1, 2.56, 10.02], "Hf5": [11.15, 4.14, 5.41], "Hf6": [0.31, 0.24, 9.45], "Hf7": [7.0, 9.18, 3.42], "Hf8": [7.96, 3.81, 1.02], "Hf9": [5.01, 0.48, 4.88], "Hf10": [8.44, 10.36, 5.98], "Hf11": [10.75, 2.57, 1.66], "Hf12": [3.76, 6.9, 3.51], "Hf13": [6.19, 4.19, 4.73], "Hf14": [1.15, 3.53, 7.86], "Hf15": [9.31, 4.44, 9.1], "Hf16": [8.78, 1.14, 3.91], "Hf17": [2.84, 3.65, 4.81], "O18": [5.08, 11.12, 8.54], "O19": [7.39, 2.62, 5.31], "O20": [8.07, 10.08, 10.47], "O21": [9.92, 3.2, 11.4], "O22": [4.56, 1.51, 2.3], "O23": [4.51, 2.45, 4.93], "O24": [8.38, 10.76, 4.04], "O25": [1.13, 10.72, 4.95], "O26": [1.14, 11.14, 7.56], "O27": [5.47, 7.88, 3.83], "O28": [8.85, 7.53, 6.06], "O29": [4.18, 7.17, 1.52], "O30": [2.45, 2.82, 10.64], "O31": [10.13, 10.99, 9.15], "O32": [10.37, 10.15, 6.42], "O33": [10.85, 6.95, 7.58], "O34": [1.98, 6.53, 2.33], "O35": [0.61, 4.25, 0.92], "O36": [5.68, 4.45, 6.58], "O37": [0.27, 2.0, 8.65], "O38": [9.81, 2.66, 5.28], "O39": [4.0, 8.75, 7.37], "O40": [4.64, 1.43, 10.72], "O41": [2.02, 6.72, 7.61], "O42": [6.63, 2.12, 0.71], "O43": [2.31, 2.56, 3.18], "O44": [0.53, 8.11, 9.31], "O45": [8.84, 2.58, 2.45], "O46": [6.76, 9.24, 5.72], "O47": [8.51, 5.93, 8.13], "O48": [2.34, 0.88, 1.07], "O49": [6.34, 3.58, 2.67], "O50": [1.36, 5.11, 4.4], "O51": [9.48, 10.23, 1.32], "O52": [10.56, 0.79, 2.93], "O53": [6.78, 1.02, 3.3], "O54": [6.97, 9.44, 1.51], "O55": [10.72, 6.71, 1.57], "O56": [3.85, 10.98, 6.02], "O57": [3.78, 7.14, 5.62], "O58": [7.65, 5.52, 4.67], "O59": [10.01, 5.72, 10.44], "O60": [7.64, 3.94, 10.27], "O61": [2.98, 5.41, 11.24], "O62": [4.44, 6.16, 8.07], "O63": [8.8, 0.68, 6.1], "O64": [1.87, 8.01, 0.22], "O65": [6.29, 0.24, 6.39], "O66": [1.07, 8.8, 6.71], "O67": [2.98, 0.01, 3.55], "O68": [2.47, 0.39, 9.62], "O69": [3.12, 4.03, 7.05], "O70": [11.27, 0.98, 0.4], "O71": [0.74, 10.19, 10.8], "O72": [3.01, 9.03, 3.99], "O73": [6.84, 1.36, 8.74], "O74": [4.89, 3.74, 9.03], "O75": [7.73, 10.74, 7.99], "O76": [4.26, 5.01, 4.05], "O77": [1.16, 2.95, 5.82], "O78": [8.34, 5.67, 1.42], "O79": [8.46, 7.83, 3.58], "O80": [10.28, 5.95, 4.47], "O81": [1.17, 4.69, 9.47], "O82": [10.96, 4.36, 7.49], "O83": [5.42, 10.47, 3.91], "O84": [8.8, 7.98, 0.19], "O85": [8.98, 8.61, 8.41], "O86": [11.08, 3.72, 3.33], "O87": [8.7, 2.96, 7.78], "O88": [1.09, 10.15, 2.43], "O89": [2.82, 9.36, 9.46], "Si90": [2.98, 1.28, 2.51], "Si91": [8.6, 2.3, 6.36], "Si92": [3.53, 7.18, 7.22], "Si93": [1.56, 8.88, 10.3], "Si94": [0.46, 10.25, 6.33], "Si95": [6.07, 2.03, 2.23], "Si96": [6.41, 0.03, 7.99], "Si97": [2.75, 6.85, 0.89], "Si98": [9.26, 7.24, 7.6], "Si99": [3.07, 1.34, 10.81], "Si100": [0.71, 7.64, 7.78], "Si101": [1.84, 4.31, 10.87], "Si102": [9.43, 6.55, 0.59], "Si103": [4.55, 4.57, 7.71], "Si104": [8.79, 6.67, 4.64], "Si105": [8.82, 10.08, 9.07], "Si106": [8.27, 9.43, 0.6], "Si107": [2.06, 10.32, 3.7], "Gd108": [0.2, 5.58, 2.58]}}, "gap_in_hse06_ev": 5.85, "gap_in_r2scan_ev": 4.68, "levels": [{"charges": "0/−1", "above_valence_edge_in_hse06_ev": 1.3, "below_conduction_edge_in_hse06_ev": 4.55, "above_valence_edge_in_r2scan_ev": 0.57, "notes_on_hse06": ["Here the spin changes on the atoms beside the Gd, and hardly on the Gd itself."]}], "vertical_levels": [{"from_charge": "0", "to_charge": "−1", "above_valence_edge_in_hse06_ev": 2.97, "below_conduction_edge_in_hse06_ev": 2.88}, {"from_charge": "−1", "to_charge": "0", "above_valence_edge_in_hse06_ev": -0.03, "below_conduction_edge_in_hse06_ev": 5.89, "notes_on_hse06": ["Here it lies within the valence band."]}], "states_in_hse06": [{"charge": "0", "unpaired_electrons": 8, "carriers": "on or beside the defect", "lowest_of_the_charges_tried_at_fermi_levels": "below 1.30 eV", "formation_energy_in_r2scan_ev": 2.4, "bonds_of_the_added_Gd": "O at 2.15, O at 2.23, O at 2.36, O at 2.41, O at 2.42, O at 2.48, O at 2.73 Å", "atoms_with_most_spin": [{"atom": "Gd108", "spin": 6.98}, {"atom": "O86", "spin": 0.84, "from_the_added_atom_angstrom": 2.4, "bonds": "Hf at 2.19, Hf at 2.21, Gd at 2.41 Å"}], "other_minima": [{"uncorrected_energy_over_this_in_hse06_ev": 0.35, "unpaired_electrons": 8}, {"uncorrected_energy_over_this_in_hse06_ev": 0.55, "unpaired_electrons": 8}], "unpaired_electrons_tried_in_either_method": [8], "starts": {"HSE06": 3, "r²SCAN": 9}, "largest_force_ev_per_angstrom": 0.031, "relaxed_positions_of_atoms_that_moved_over_0.15_angstrom": {"Hf2": [11.16, 10.89, 1.55], "Hf11": [10.74, 2.48, 1.51], "O21": [9.82, 3.06, 11.3], "O29": [4.25, 7.02, 1.53], "O34": [1.99, 6.69, 2.4], "O35": [0.47, 4.13, 0.87], "O45": [8.93, 2.7, 2.48], "O51": [9.46, 10.01, 1.28], "O52": [10.46, 0.71, 2.83], "O55": [10.92, 7.2, 1.12], "O58": [7.42, 5.63, 4.73], "O61": [2.91, 5.3, 11.4], "O64": [2.04, 7.97, 0.14], "O65": [6.28, 0.35, 6.49], "O73": [6.9, 1.31, 8.89], "O78": [8.97, 5.58, 1.56], "O80": [10.05, 5.85, 4.64], "O84": [8.49, 7.81, 0.16], "O86": [11.07, 3.55, 3.39], "Si102": [9.58, 6.66, 0.44], "Si104": [8.63, 6.69, 4.73], "Gd108": [-0.08, 5.85, 2.48]}}, {"charge": "−1", "unpaired_electrons": 7, "carriers": "on or beside the defect", "lowest_of_the_charges_tried_at_fermi_levels": "above 1.30 eV", "formation_energy_in_r2scan_ev": 2.97, "correction_included_in_hse06_ev": 0.14, "bonds_of_the_added_Gd": "O at 2.17, O at 2.22, O at 2.26, O at 2.38, O at 2.40, O at 2.54, O at 2.92 Å", "atoms_with_most_spin": [{"atom": "Gd108", "spin": 6.98}], "unpaired_electrons_tried_in_either_method": [7], "starts": {"HSE06": 1, "r²SCAN": 10}, "largest_force_ev_per_angstrom": 0.012, "relaxed_positions_of_atoms_that_moved_over_0.15_angstrom": {"O28": [8.82, 7.72, 6.08], "O29": [4.26, 7.03, 1.52], "O35": [0.51, 4.16, 0.82], "O51": [9.46, 10.06, 1.26], "O55": [10.87, 7.14, 1.12], "O58": [7.45, 5.67, 4.79], "O64": [2.03, 8.01, 0.17], "O65": [6.17, 0.46, 6.55], "O73": [6.94, 1.24, 8.95], "O78": [8.82, 5.6, 1.52], "O80": [10.07, 5.9, 4.65], "O84": [8.49, 7.85, 0.14], "Si102": [9.52, 6.64, 0.44], "Si104": [8.66, 6.73, 4.73], "Gd108": [-0.03, 5.8, 2.46]}}]}